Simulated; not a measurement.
{"formula": "MgZnTe2", "space_group": "Cm", "property": "spin–orbit splittings at the band edges", "method": {"name": "r²SCAN with spin–orbit coupling", "program": "dft", "known_error": "In our tests on 11 semiconductors with no atom heavier than tellurium, r²SCAN's split-off energies were typically 5% under the measured ones (in Carrier and Wei, arXiv:cond-mat/0403409), while its gaps are usually too narrow, and its spin splittings have had only one test against measurement (Sakano et al., arXiv:1205.3005)."}, "notes": ["The bands, and so the gap, were made self-consistent with spin–orbit coupling, with no atom moved.", "The remaining notes are on the crystal's structure and ground state.", "The gap in r²SCAN+rVV10 is typically 20 to 30% too narrow, by our tests.", "With spin–orbit coupling a gap in r²SCAN+rVV10 is usually too narrow, so it needn't be nearer the real one than the gap without."], "caution": "The crystal's structure or ground state is in some doubt; see the notes after the results.", "structure": {"cell": {"a": 16.352, "b": 4.411, "c": 7.682, "beta": 117.47}, "sites": [["Mg", "2a", 0, 0, 0], ["Mg", "2a", 0.2435, 0, 0.9087], ["Zn", "2a", 0.4933, 0, 0.4899], ["Zn", "2a", 0.7493, 0, 0.4176], ["Te", "2a", 0.0528, 0, 0.7055], ["Te", "2a", 0.3096, 0, 0.3157], ["Te", "2a", 0.5658, 0, 0.2431], ["Te", "2a", 0.8096, 0, 0.8002]], "relaxed_in": "r²SCAN+rVV10", "starting_structure": "a calculated one from the Alexandria database"}, "values": {"r²SCAN_gap_without_the_coupling_eV": 2.13, "r²SCAN_gap_with_the_coupling_eV": 1.88, "valence_top_at": "Γ", "conduction_bottom_at": "Γ", "valence_spin_splitting_meV": 0, "valence_spin_splitting_coefficient_α_eV_Å": 0.12, "conduction_spin_splitting_meV": 0, "conduction_spin_splitting_coefficient_α_eV_Å": 0.1}, "ground_state": {"method": "r²SCAN+rVV10", "program": "dft", "energy_above_hull_meV_per_atom": 23, "magnetic_order": "none"}, "notes_on_the_results": {"notes": ["Without the coupling, the valence edge at Γ has three levels within 90 meV. With it, the second pair of levels there lies 56 meV lower than the first, and the third 737 meV lower. The closest fit to one threefold level has a split-off energy of 706 meV. That doesn't count as a value, since without the coupling another level lies 647 meV lower, and the coupling here may be strong enough to mingle the two.", "Without the coupling, the conduction edge isn't a threefold level that lies clear of the other bands, so it gets no split-off energy.", "Spins at the valence edge: the band's two branches lie within 1 meV of each other. Near Γ they part by 2αk, with a linear coefficient α of 0.12 eV Å along [0 1 0], under 0.05 along [0 0 1], and next to nothing at right angles to both. The spins keep mostly to one axis, roughly along [2 0 3]. Their component along it makes up 100% of their squared length, with each direction of k weighted by its splitting squared. But the spin–orbit field that splits the branches keeps less to one axis than the spins do, since they follow it more fully along some axes than along others. The field's share, which is the largest α² over the sum of α² along α's three principal axes, is 91%, and counts as the overall share. Rashba's pattern makes up 52% of the spins' squared length, with the same weights.", "Spins at the conduction edge: the band's two branches lie within 1 meV of each other. Near Γ they part by 2αk, with a linear coefficient α of 0.10 eV Å along [0 1 0], 0.08 along [1 0 1], and next to nothing at right angles to both. The spins mix Rashba's pattern with Dresselhaus's. Their component along any one axis makes up at most 65% of their squared length, with each direction of k weighted by its splitting squared. Rashba's pattern makes up 42% of the spins' squared length, with the same weights.", "The remaining notes are on the crystal's structure and ground state.", "Another structure of this formula, one from Alexandria in space group I-42d, lies 7 meV per atom below the crystal."]}, "run_times": {"this_property": ["r²SCAN single point, 2 runs (8 atoms): 9 s (45 k-points) and 22 s (160 k-points) on 4 vCPUs (AMD EPYC).", "r²SCAN single point with band energies, 2 runs (8 atoms, 45 k-points): 9 s (bands at 5 k-points) and 33 s (bands at 92 k-points) on 4 vCPUs (AMD EPYC).", "r²SCAN+SOC single point with band energies (8 atoms, 45 k-points, with a search for the band edges over many further k-points): 36 s on 16 vCPUs (AMD EPYC).", "Together these used 14 vCPU-minutes."]}}